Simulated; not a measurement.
{"formula": "BiI3", "space_group": "R-3", "property": "relaxed structure and ground state", "method": {"name": "B3LYP", "program": "dft", "in_general": "The crystal is relaxed with density functional theory in a plane-wave PAW code, using B3LYP, a hybrid functional that was fitted to molecules, with a fifth of exact exchange, with spin. DFT starts from a learned potential's guess (PET-MAD or PET-OMat) where that lies near the starting structure, and from the starting structure too where the guess goes far. A few collinear magnetic orders are tried wherever a moment survives, and the relaxation keeps the starting symmetry unless such an order lowers it. All this is at 0 K, for perfectly ordered crystals, without zero-point energy, spin–orbit coupling, a Hubbard U or long-range dispersion forces. Here r²SCAN relaxes each crystal first and searches its magnetic orders. B3LYP then relaxes it again on a coarser k-mesh, and its energy is corrected to the usual mesh by the change that r²SCAN shows between the two. In HSE06, where we tested it, that leaves an error of about 2 meV per atom in an insulator, and up to 20 in a metal. Where both functionals give a crystal no moments and a gap of over 0.15 eV, and r²SCAN shows that the coarser mesh displaces its structure, that is corrected in the same way.", "caveats": ["Spin–orbit coupling, which is left out, may narrow this gap. In our tests on 266 insulators with bismuth, pooled over methods from PBE and r²SCAN to hybrids and G₀W₀, it took 0.45 eV off the gap in the median, and up to 1.7."]}, "caution": "Some of these results are doubtful; see the notes after them.", "values": {"volume_Å3_per_atom": 80.02, "density_g_per_cm3": 3.06, "formation_energy_eV_per_atom": -0.517, "band_gap_eV": 3.57, "least_direct_gap_eV": 3.7, "magnetic_order": "none"}, "structure": {"cell": {"a": 7.993, "c": 34.708}, "sites": [["Bi", "6c", 0, 0, 0.1667], ["I", "18f", 0.0272, 0.3333, 0.8858]], "relaxed_in": "B3LYP", "starting_structure": "a measured one from the Crystallography Open Database", "before_relaxation": {"space_group": "R-3", "cell": {"a": 7.516, "c": 20.718}, "sites": [["Bi", "6c", 0, 0, 0.1667], ["I", "18f", 0.002, 0.3415, 0.9195]]}}, "measured": ["The calculation began from the structure of COD 8104287 (Zeitschrift für Kristallographie 123, 67, 1966)."], "notes_on_the_results": {"notes": ["Relaxed BiI₃: space group R-3, 8 atoms in the primitive cell, 80.02 Å³ per atom, 3.06 g/cm³", "Neighbours: Bi has 6 I at 3.14 Å [BiI₆ octahedron, angles 86 to 95°]. I has 2 Bi at 3.14 Å (94° apart).", "The strongest bonds, judged by their lengths, form layers.", "Formation energy: −0.517 eV per atom, from rhombohedral Bi (space group R-3m) and solid I₂ (space group Cmce).", "Magnetism: no moments.", "r²SCAN had relaxed the crystal to 46.47 Å³ per atom.", "Band gap (B3LYP): 3.57 eV, indirect, from a point near k = (0.15, 0.14, 1.29) to the zone-boundary point k = (0, 0, 1.5). At their nearest, the two edges' k-points lie 0.23 Å⁻¹ apart. The least direct gap is 3.70 eV, at a point near k = (0, 0.1, 1.4). Spin–orbit coupling, which is left out, may narrow this gap. In our tests on 266 insulators with bismuth, pooled over methods from PBE and r²SCAN to hybrids and G₀W₀, it took 0.45 eV off the gap in the median, and up to 1.7. On this structure r²SCAN's gap is 2.86 eV, and its least direct gap is 2.96 eV. Here k is in the reciprocal axes of the conventional cell."], "on_the_method": {"caveats": ["Its layers, chains or molecules are all but unbound in this functional, so its volume probably depends on where the relaxation stopped."]}}, "run_times": {"this_calculation": ["r²SCAN single point, 3 runs (8 atoms): from 6 s (16 k-points) to 21 s (3×3×3 k-mesh, spin-polarised) on 4 vCPUs, summing to 39 s.", "r²SCAN relaxation (8 atoms, 3×3×3 k-mesh, 6 steps): 9 s on 4 vCPUs (Intel Xeon).", "r²SCAN relaxation (8 atoms, 100 k-points, 2 steps): 10 s on 16 vCPUs (Intel Xeon).", "B3LYP relaxation, 2 runs (8 atoms, 16 k-points): 56 s (2 steps) and 2.4 min (20 steps) on 16 vCPUs.", "r²SCAN single point with band energies, 4 runs (8 atoms, 25 k-points): from 10 s (bands at 15 k-points) to 19 s (bands at 37 k-points) on 4 vCPUs (AMD EPYC), summing to 61 s.", "B3LYP single point with band energies (8 atoms, 25 k-points, bands at 4 k-points): 46 s on 16 vCPUs (Intel Xeon).", "Together these used 75 vCPU-minutes."]}}